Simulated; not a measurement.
{"formula": "LuPd3", "space_group": "Pm-3m", "property": "plasma frequency and Fermi velocity", "method": {"name": "r²SCAN", "program": "The DFT code and BoltzTraP2 26.3.1", "known_error": "In our tests on 28 metals, its plasma frequencies missed the measured ones by 13% in the median and were mostly too high, most of all in the magnets Fe and FeSn, at 1.7 and 2.6 times the measured."}, "notes": ["BoltzTraP2 interpolated the bands from 140 irreducible k-points. The sums over the Fermi surface are at 300 K, without spin–orbit coupling. The plasma frequency is Drude's, unscreened. All electrons are taken to have one mean free path λ, which isn't calculated. Correlations that make electrons heavier are left out."], "structure": {"cell": {"a": 4.049}, "sites": [["Lu", "1a", 0, 0, 0], ["Pd", "3c", 0, 0.5, 0.5]], "relaxed_in": "r²SCAN", "starting_structure": "a measured one from the Crystallography Open Database"}, "values": {"plasma_frequency_eV": 4.81, "rms_fermi_velocity_1e5_m_per_s": 5.22, "resistivity_times_mean_free_path_1e-16_ohm_m2": 13.5}, "ground_state": {"method": "r²SCAN", "program": "dft", "energy_above_hull_meV_per_atom": 0, "magnetic_order": "none"}, "run_times": {"this_property": ["r²SCAN single point with band energies, 3 runs (4 atoms, 686 k-points): from 8 s (bands at 55 k-points) to 13 s (bands at 320 k-points) on 4 vCPUs, summing to 29 s.", "BoltzTraP2, band interpolation and Boltzmann transport, 2 runs (4 atoms, 5 bands): 10 s (55 irreducible k-points) and 13 s (140 irreducible k-points) on 4 vCPUs (Intel Xeon).", "Together these used 3.5 vCPU-minutes."]}}